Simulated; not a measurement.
{"formula": "Na4P4O12·4H2O", "space_group": "P-1", "property": "Seebeck coefficient against doping and temperature", "of": {"carriers": "electrons"}, "method": {"name": "Boltzmann equation at a constant relaxation time, on HSE06's bands with spin–orbit coupling, as our own script fitted them to its levels and r²SCAN's", "program": "The DFT code and BoltzTraP2 26.3.1", "known_error": "In our only tests with gaps over 1 eV in r²SCAN, on three oxides and TiCoSb, whose gaps reach 2.2 eV, it fell short of all 14 measured coefficients, typically by a third. Our checks add no k-points between the lines that a note describes, so a value can occasionally be off by several times what they show, above all where many bands cross near an edge, as in a supercell."}, "notes": ["Each mass is that of one parabolic band with as many electrons and the same conductivity or Seebeck coefficient.", "The values without an axis are for grains of all orientations side by side. In so low a symmetry the axes are the conductivity's principal ones, which are found anew at each doping and temperature.", "While one sign of carrier conducts, the coefficient depends on how the relaxation time changes with energy, and not on its length. The second set of values has scattering in proportion to the density of states, which in doped crystals missed measurements by more, nearly always falling short, and sometimes had the wrong sign.", "The highest power factor is sought among the dopings of 10¹⁷ to 10²¹ per cm³ that give the coefficient the carriers' own sign, and leave the Fermi level within 0.5 eV of the gap.", "Doping only moves the Fermi level in the static crystal's bands, which is crude at 10²¹ per cm³. Phonon drag and polarons are left out, and whether the crystal can be so doped or so heated isn't calculated.", "The remaining notes are on the crystal's structure and ground state.", "A real form can lie above another if it is made at high pressure or temperature. DFT can also misrank two forms, as r²SCAN puts rutile above anatase, and hcp Co above bcc.", "The gap in r²SCAN is typically 20 to 30% too narrow, by our tests."], "caution": "Some of these results are doubtful; see the notes after them.", "structure": {"cell": {"a": 6.319, "b": 6.64, "c": 9.478, "alpha": 93.38, "beta": 103.51, "gamma": 107.63}, "sites": [["Na", "2i", 0.0709, 0.1696, 0.3683], ["Na", "2i", 0.2592, 0.4435, 0.0938], ["H", "2i", 0.1706, 0.8711, 0.0682], ["H", "2i", 0.2084, 0.7854, 0.926], ["H", "2i", 0.2108, 0.3402, 0.7724], ["H", "2i", 0.3295, 0.1932, 0.8469], ["P", "2i", 0.2475, 0.7266, 0.4103], ["P", "2i", 0.489, 0.9019, 0.7142], ["O", "2i", 0.0716, 0.8316, 0.4179], ["O", "2i", 0.1447, 0.7379, 0.0076], ["O", "2i", 0.1773, 0.5122, 0.3257], ["O", "2i", 0.3006, 0.9055, 0.7831], ["O", "2i", 0.2957, 0.1263, 0.1985], ["O", "2i", 0.3269, 0.3392, 0.8594], ["O", "2i", 0.3904, 0.7186, 0.5741], ["O", "2i", 0.4556, 0.8806, 0.356]], "relaxed_in": "r²SCAN", "starting_structure": "a measured one from the Crystallography Open Database"}, "values": {"net_doping_per_cm3": [1e+18, 1e+19, 1e+20, 1e+21], "seebeck_coefficient_microvolt_per_K": {"300 K": [-414, -222, -73, null], "600 K": [-504, -308, -132, null], "900 K": [-557, -360, -174, null]}, "seebeck_coefficient_with_scattering_by_density_of_states_microvolt_per_K": {"300 K": [-369, -181, -49, null], "600 K": [-458, -263, -96, null], "900 K": [-509, -313, -133, null]}, "seebeck_coefficient_by_axis_microvolt_per_K": {"best conducting": {"300 K": [-414, -222, -73, null], "600 K": [-504, -308, -131, null], "900 K": [-557, -360, -174, null]}, "second": {"300 K": [-414, -222, -73, null], "600 K": [-504, -308, -132, null], "900 K": [-557, -360, -174, null]}, "third": {"300 K": [-414, -222, -74, null], "600 K": [-504, -308, -132, null], "900 K": [-557, -360, -174, null]}}, "conductivity_over_relaxation_time_1e18_per_ohm_m_s": {"300 K": [0.052, 0.51, 5.0, null], "600 K": [0.051, 0.51, 5.0, null], "900 K": [0.05, 0.5, 4.9, null]}, "conductivity_over_relaxation_time_by_axis_1e18_per_ohm_m_s": {"best conducting": {"300 K": [0.053, 0.53, 5.1, null], "600 K": [0.052, 0.52, 5.1, null], "900 K": [0.051, 0.51, 5.0, null]}, "second": {"300 K": [0.053, 0.52, 5.1, null], "600 K": [0.052, 0.51, 5.0, null], "900 K": [0.051, 0.5, 5.0, null]}, "third": {"300 K": [0.049, 0.49, 4.8, null], "600 K": [0.049, 0.48, 4.7, null], "900 K": [0.048, 0.48, 4.7, null]}}, "fermi_level_above_the_conduction_band_bottom_eV": {"300 K": [-0.06, 0.01, 0.14, null], "600 K": [-0.17, -0.05, 0.12, null], "900 K": [-0.31, -0.12, 0.1, null]}, "conductivity_mass_in_electron_masses": {"300 K": [0.55, 0.55, 0.56, null], "600 K": [0.56, 0.56, 0.57, null], "900 K": [0.57, 0.57, 0.58, null]}, "seebeck_mass_in_electron_masses": {"300 K": [0.54, 0.54, 0.55, null], "600 K": [0.54, 0.54, 0.55, null], "900 K": [0.55, 0.55, 0.55, null]}, "highest_power_factor_over_relaxation_time_1e10_W_per_m_K2_s": {"300 K": 3.1, "600 K": 8.6, "900 K": 15}, "doping_at_that_power_factor_per_cm3": {"300 K": 4e+19, "600 K": 1e+20, "900 K": 2e+20}, "seebeck_coefficient_at_that_power_factor_microvolt_per_K": {"300 K": -130, "600 K": -132, "900 K": -136}, "gap_of_these_bands_eV": 7.12}, "ground_state": {"method": "r²SCAN", "program": "dft", "energy_above_hull_meV_per_atom": 31, "magnetic_order": "none"}, "notes_on_the_results": {"notes": ["The bands are r²SCAN's, corrected by a fit to HSE06's own levels at 40 k-points. Near the edges the fit misses a point that is left out of it by about 6 meV, on average.", "The bands have a gap of 7.12 eV, against a gap of 5.96 eV in r²SCAN with spin–orbit coupling.", "Within 0.3 eV of their bottom, the conduction bands have minima at Γ (one valley).", "The sums count the calculated bands' states within 1.2 eV of the band edges, with BoltzTraP2's limit on the Fermi function's argument (fd._FD_XMAX) set to 60. For the second set, our script finds the mean squared velocity at each energy in bins of 0.005 meV, on up to eight randomly shifted k-meshes.", "BoltzTraP2 interpolated the bands from 996 k-points that symmetry leaves distinct, and misses further points near the edges by about 1 meV. The crystal's lattice planes lie up to 9.1 Å apart, so each k-point near a band edge was put on a line of 16 across the zone, at right angles to those planes. As a check, the sums were repeated with lines of half as many, and with a Fourier series that is smoother from one line to the next, each time with other random shifts. That changes the given tables of Seebeck coefficients and conductivities by 1% or less, with a coefficient's size taken as at least 86 μV/K and at most 500.", "A null Seebeck coefficient at one doping is where the Fermi level would lie over 0.5 eV beyond the gap, which wasn't calculated.", "The remaining notes are on the crystal's structure and ground state.", "The crystal lies 31 meV per atom above another structure of this formula, a measured one (COD 8000213) in space group P2_1/c."]}, "run_times": {"this_property": ["r²SCAN+SOC single point with band energies, 5 runs (32 atoms, 24 k-points): from 26 s (bands at 10 k-points) to 78 s (bands at 56 k-points) on 16 vCPUs (Intel Xeon), summing to 4.7 min.", "Gaussian-process model of a hybrid's correction to the bands, 3 runs: 2 to 3 s each on 4 vCPUs (Intel Xeon), summing to 8 s.", "HSE06+SOC single point with band energies, 4 runs (32 atoms, 18 k-points, light settings): from 98 s to 2.3 min (both of those: bands at 9 k-points) on 32 vCPUs (Intel Xeon), summing to 8.0 min.", "r²SCAN+SOC single point with band energies, 9 runs (32 atoms, 24 k-points): from 2.2 min to 4.4 min (both of those: bands at 96 k-points) on 16 vCPUs (Intel Xeon), summing to 26 min.", "BoltzTraP2, band interpolation and Boltzmann transport, 3 runs (32 atoms, 16 bands): from 25 s (500 irreducible k-points) to 35 s (996 irreducible k-points) on 4 vCPUs (AMD EPYC), summing to 92 s.", "BoltzTraP2, band interpolation and search for valleys (32 atoms, 16 bands, 140 irreducible k-points): 5 s on 4 vCPUs (AMD EPYC).", "Together these used 12 vCPU-hours."]}}